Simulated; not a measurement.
{"formula": "Cs2Pa3UO12", "space_group": "R-3m", "property": "plasma frequency and Fermi velocity", "method": {"name": "r²SCAN", "program": "The DFT code and BoltzTraP2 26.3.1", "known_error": "In our tests on 28 metals, its plasma frequencies missed the measured ones by 13% in the median and were mostly too high, most of all in the magnets Fe and FeSn, at 1.7 and 2.6 times the measured."}, "notes": ["BoltzTraP2 interpolated the bands from 417 irreducible k-points. The sums over the Fermi surface are at 300 K, without spin–orbit coupling. The plasma frequency is Drude's, unscreened. All electrons are taken to have one mean free path λ, which isn't calculated. Correlations that make electrons heavier are left out.", "In reality an actinide's 5f bands are much changed by spin–orbit coupling and by correlation, which are left out, so these figures are only a rough guide wherever those bands reach the Fermi level.", "These are the figures of the magnetic order that is given, and can change much with that order.", "The remaining notes are on the crystal's structure and ground state.", "Few compounds of Pa have been made, so a missing competing phase is likelier than usual.", "Without a U, r²SCAN can turn an insulating oxide or halide with moments into a metal.", "r²SCAN can give a metal moments that are too large, or that the real one lacks, and can choose the wrong order."], "caution": "The crystal's structure or ground state is in some doubt; see the notes after the results.", "structure": {"cell": {"a": 8.013, "c": 19.675}, "sites": [["Cs", "6c", 0, 0, 0.3758], ["Pa", "9d", 0.5, 0, 0.5], ["U", "3a", 0, 0, 0], ["O", "18h", 0.1231, 0.8769, 0.9405], ["O", "18h", 0.1278, 0.8722, 0.1901]], "relaxed_in": "r²SCAN", "starting_structure": "a calculated one from the Alexandria database"}, "values": {"plasma_frequency_eV": 0.61, "rms_fermi_velocity_1e5_m_per_s": 0.77, "resistivity_times_mean_free_path_1e-16_ohm_m2": 108, "lowest_plasma_frequency_eV": 0.57, "highest_plasma_frequency_eV": 0.63, "resistivity_times_mean_free_path_along_best_axis_1e-16_ohm_m2": 101, "resistivity_times_mean_free_path_along_worst_axis_1e-16_ohm_m2": 124, "spin_polarisation_of_current_percent": -88}, "ground_state": {"method": "r²SCAN", "program": "dft", "energy_above_hull_meV_per_atom": 70, "magnetic_order": "ferromagnetic", "kind_of_order_is_decided_in_this_method": false}, "notes_on_the_results": {"notes": ["The plasma frequency is 0.63 eV in the ab plane and 0.57 along c, with a root mean square of 0.61.", "The resistivity times λ is 101 × 10⁻¹⁶ Ω m² in the ab plane and 124 along c, with a harmonic mean of 108.", "The mean plasma frequency is 0.15 eV for the majority spin and 0.60 eV for the minority spin, which add in squares. In these sums the two spins have 0.04 and 0.45 states per eV and atom, with root-mean-square velocities of 0.65 and 0.78 × 10⁵ m/s. With one relaxation time, the current's spin polarisation is 88%, in favour of the minority spin.", "The remaining notes are on the crystal's structure and ground state.", "The magnetic order is undecided, since the lowest states are too close to rank with confidence.", "The ground state's Fermi level lies about 0.2 eV below a gap of about 2.2 eV, with 1 hole between them for every 18 atoms.", "Spin–orbit coupling takes the ground state's density of states at the Fermi level from 0.53 to 0.66 per eV per atom."]}, "run_times": {"this_property": ["r²SCAN single point with band energies, 7 runs (18 atoms, 6×6×6 k-mesh, spin-polarised): from 41 s (bands at 417 k-points) to 2.4 min (bands at 320 k-points) on 16 vCPUs, summing to 7.5 min.", "BoltzTraP2, band interpolation and Boltzmann transport, 4 runs (18 atoms, 13 bands): from 4 s (65 irreducible k-points) to 5 s (417 irreducible k-points) on 4 vCPUs (AMD EPYC), summing to 19 s.", "Together these used 2.0 vCPU-hours."]}}